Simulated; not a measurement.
{"formula": "SrY2O4", "space_group": "Cmcm", "property": "Raman spectrum", "method": {"name": "harmonic modes at Γ, from force constants, Born charges and Raman tensors by perturbation theory in r²SCAN, with Placzek's formula for a powder's areas at 532 nm and 300 K, off resonance", "program": "The DFT code, with our own scripts for the modes, their symmetries and their areas", "known_error": "In our tests on 40 insulators, half of 110 measured Raman lines were met within 1.4%, and nine in ten within 7%; the line of largest area was the one that is measured strongest in 8 of 10 crystals (whose spectra we took from memory), and no efficiency was set against a measured one."}, "notes": ["Strongest means of largest area. Widths aren't calculated, and a narrow line may stand taller.", "Only a few kinds of bond are examined in naming a mode's motion, so it may also stretch others.", "The remaining notes are on the crystal's structure and ground state.", "The gap in r²SCAN is typically 20 to 30% too narrow, by our tests."], "caution": "Some of these results are doubtful; see the notes after them.", "structure": {"cell": {"a": 3.363, "b": 11.15, "c": 11.096}, "sites": [["Sr", "4c", 0, 0.1128, 0.25], ["Y", "8f", 0, 0.3669, 0.0727], ["O", "4a", 0, 0, 0], ["O", "4c", 0, 0.4545, 0.25], ["O", "8f", 0, 0.2645, 0.6087]], "relaxed_in": "r²SCAN", "starting_structure": "a calculated one from the Alexandria database"}, "values": {"lines_allowed_by_symmetry": 18, "strongest_line_cm-1": 361, "strongest_line_percent_of_area": 22, "strongest_line_efficiency_1e-9_per_cm_per_sr": 32, "total_efficiency_1e-9_per_cm_per_sr": 150, "lines": [{"frequency_cm-1": 90, "symmetry": "B1g", "area_percent_of_strongest": 4, "kinetic_energy_and_motion": "Sr 89%"}, {"frequency_cm-1": 116, "symmetry": "B2g", "area_percent_of_strongest": 10, "kinetic_energy_and_motion": "Y 98%"}, {"frequency_cm-1": 118, "symmetry": "B1g", "area_percent_of_strongest": 2, "kinetic_energy_and_motion": "Y 95%"}, {"frequency_cm-1": 127, "symmetry": "Ag", "area_percent_of_strongest": 9, "kinetic_energy_and_motion": "Sr 79%, Y 16%"}, {"frequency_cm-1": 137, "symmetry": "B3g", "area_percent_of_strongest": 5, "kinetic_energy_and_motion": "Sr 92%"}, {"frequency_cm-1": 173, "symmetry": "B3g", "area_percent_of_strongest": 10, "kinetic_energy_and_motion": "Y 87%"}, {"frequency_cm-1": 224, "symmetry": "Ag", "area_percent_of_strongest": 16, "kinetic_energy_and_motion": "Y 98%"}, {"frequency_cm-1": 261, "symmetry": "B3g", "area_percent_of_strongest": 4, "kinetic_energy_and_motion": "Y 91%"}, {"frequency_cm-1": 277, "symmetry": "Ag", "area_percent_of_strongest": 50, "kinetic_energy_and_motion": "Y 56%, O 23%, Sr 21%"}, {"frequency_cm-1": 279, "symmetry": "B1g", "area_percent_of_strongest": 71, "kinetic_energy_and_motion": "O 93%"}, {"frequency_cm-1": 361, "symmetry": "Ag", "area_percent_of_strongest": 100, "kinetic_energy_and_motion": "O 72%, Y 28%; stretches Y–O"}, {"frequency_cm-1": 363, "symmetry": "B2g", "area_percent_of_strongest": 27, "kinetic_energy_and_motion": "O 98%; stretches Y–O"}, {"frequency_cm-1": 367, "symmetry": "B1g", "area_percent_of_strongest": 49, "kinetic_energy_and_motion": "O 98%; stretches Y–O"}, {"frequency_cm-1": 367, "symmetry": "B3g", "area_percent_of_strongest": 2, "kinetic_energy_and_motion": "O 92%; stretches Y–O"}, {"frequency_cm-1": 392, "symmetry": "B3g", "area_percent_of_strongest": 9, "kinetic_energy_and_motion": "O 99%; stretches Y–O"}, {"frequency_cm-1": 410, "symmetry": "Ag", "area_percent_of_strongest": 22, "kinetic_energy_and_motion": "O 99%; stretches Y–O"}, {"frequency_cm-1": 477, "symmetry": "Ag", "area_percent_of_strongest": 53, "kinetic_energy_and_motion": "O 98%"}, {"frequency_cm-1": 601, "symmetry": "B3g", "area_percent_of_strongest": 4, "kinetic_energy_and_motion": "O 93%; stretches Y–O"}], "optical_modes_by_where_symmetry_allows_them": {"Raman": "6Ag + 4B1g + 2B2g + 6B3g", "infrared": "7B1u + 7B2u + 4B3u", "neither Raman nor infrared": "3Au"}, "mean_electronic_permittivity": 3.82}, "ground_state": {"method": "r²SCAN", "program": "dft", "energy_above_hull_meV_per_atom": 32, "magnetic_order": "none"}, "notes_on_the_results": {"notes": ["The line at 279 cm⁻¹ is 71% as strong as the strongest, so the calculation's error could make them change places.", "A spectrum might not resolve the strongest and the line at 362.6 cm⁻¹. As one line, they would have an efficiency of 41.2 × 10⁻⁹ per cm and steradian, but only vibrations that symmetry makes equal count as one line here.", "In the vibration at 361 cm⁻¹, with the largest move of an atom taken as 0.1 Å, the first-order changes of length include −0.07 to +0.08 Å for Y–O (2.20 to 2.38 Å long, and changing most at 2.27) and −0.04 to +0.07 Å for Sr–O (2.44 to 2.68 Å long, and changing most at 2.44).", "For the three strongest lines, the sites with at least 15% of the kinetic energy are: O3 (45%), Y (28%) and O2 (27%) in the Ag line at 361 cm⁻¹; O2 (92%) in the B1g line at 279 cm⁻¹; O3 (81%) and O2 (17%) in the Ag line at 477 cm⁻¹. An element's sites are numbered in the structure's order.", "A separate calculation of its harmonic spectrum, by frozen waves, found no imaginary mode at its own wavevectors.", "The remaining notes are on the crystal's structure and ground state.", "The crystal lies 32 meV per atom above another structure of this formula, a measured one (COD 2002282) in space group Pnma."]}, "run_times": {"this_property": ["r²SCAN DFPT Γ-point phonons, permittivity and Born charges with their ground state (14 atoms, 48 k-points, further k-points of its own for the field's response): 28 s on 16 vCPUs (AMD EPYC).", "r²SCAN DFPT Raman tensors and χ⁽²⁾ with their ground state (14 atoms, 50 k-points, 147-point k-mesh for the density and further k-points of its own for the field's response): 93 s on 16 vCPUs (Intel Xeon).", "Together these used 32 vCPU-minutes."]}}